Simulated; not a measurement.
{"formula": "KEuGeS4", "space_group": "P2_1", "property": "relaxed structure and ground state", "method": {"name": "r²SCAN+D4", "program": "dft", "in_general": "The crystal is relaxed with density functional theory in a plane-wave PAW code, using r²SCAN+D4, with spin. That is r²SCAN, a meta-GGA functional, with the D4 correction for dispersion forces. DFT starts from a learned potential's guess (PET-MAD or PET-OMat) where that lies near the starting structure, and from the starting structure too where the guess goes far. A few collinear magnetic orders are tried wherever a moment survives, and the relaxation keeps the starting symmetry unless such an order lowers it. All this is at 0 K, for perfectly ordered crystals, without zero-point energy, spin–orbit coupling or a Hubbard U. D4 adds an attraction between pairs of atoms, whose strength goes by their elements, their numbers of neighbours and their estimated charges, and a term for triples. For many elements the pairs' strength can change abruptly with the number of neighbours, which put steps of up to 40 meV per atom in the energies of their measured crystals as we scaled the cells. Such steps turned up with Be, Na, Mg, K, Ca, Cr, Mn, Fe, Co, Ni, Rb, Sr, Tc, Ru, Pd, In, Sn, Cs, Ba, Eu, Re, Os, Tl and Pb, though seldom with some of them. Smaller ones, of up to about 7 meV per atom, also turned up with some of the other elements, most often Mo and W.", "caveats": ["r²SCAN can make the volume of a compound of divalent Eu 5% too small. It also binds trivalent Eu too weakly, by about 0.6 eV for each Eu atom beyond its usual error, in our test against measurement.", "The ground state's runs didn't search the filling of the open d or f shell, so a state of lower energy, perhaps with a gap, may have been missed."]}, "notes": ["r²SCAN can make the volume of a compound of divalent Eu 5% too small. It also binds trivalent Eu too weakly, by about 0.6 eV for each Eu atom beyond its usual error, in our test against measurement.", "The dispersion term of r²SCAN+D4 can change abruptly with an atom's number of neighbours. As we scaled measured crystals' cells, this put steps of up to 12 meV per atom in the energies of some with K, and of up to 4 meV per atom in the energies of some with Eu. We didn't check this crystal or its elements' references for such a step. One could make its cell and energy wrong."], "caution": "Some of these results are doubtful; see the notes after them.", "values": {"volume_Å3_per_atom": 25.89, "density_g_per_cm3": 3.59, "formation_energy_eV_per_atom": -1.306, "band_gap_eV": 0.0, "magnetic_order": "ferromagnetic", "net_spin_moment_μB_per_formula_unit": 6.0, "largest_atomic_spin_moment_μB": 6.35}, "structure": {"cell": {"a": 6.635, "b": 6.699, "c": 8.552, "beta": 107.54}, "sites": [["K", "2a", 0.2354, 0, 0.4361], ["Eu", "2a", 0.2662, 0.9738, 0.9429], ["Ge", "2a", 0.2797, 0.5194, 0.182], ["S", "2a", 0.0734, 0.5752, 0.9292], ["S", "2a", 0.0826, 0.5254, 0.3455], ["S", "2a", 0.4755, 0.2557, 0.7713], ["S", "2a", 0.4758, 0.2473, 0.2099]], "relaxed_in": "r²SCAN+D4", "starting_structure": "a measured one from the Crystallography Open Database", "before_relaxation": {"space_group": "P2_1", "cell": {"a": 6.51, "b": 6.649, "c": 8.603, "beta": 107.8}, "sites": [["K", "2a", 0.2329, 0, 0.4361], ["Eu", "2a", 0.2698, 0.9822, 0.9475], ["Ge", "2a", 0.2792, 0.5165, 0.1792], ["S", "2a", 0.0729, 0.5746, 0.927], ["S", "2a", 0.0792, 0.5187, 0.3411], ["S", "2a", 0.4741, 0.2554, 0.7753], ["S", "2a", 0.4843, 0.2459, 0.2084]]}}, "measured": ["Measured at 167 K: a = 6.510 Å, b = 6.649 Å, c = 8.603 Å and β = 107.80° (Evenson and Dorhout, Inorganic Chemistry, 2001; COD 4319635). The relaxed volume is 2.2% larger. In the measured cell, the relaxed fractional coordinates put every atom within 0.08 Å of its measured place."], "notes_on_the_results": {"notes": ["Relaxed KEuGeS₄: space group P2_1, 14 atoms in the primitive cell, 25.89 Å³ per atom, 3.59 g/cm³", "Neighbours: K has 8 S at 3.22 to 3.68 Å [1 more S at 4.35 Å]. Eu has 7 S at 2.85 to 2.98 Å. Ge has 4 S (1 at 2.18, 2 at 2.21 and 1 at 2.22 Å) [GeS₄ tetrahedron, angles 101 to 115°]. S1 has 1 Ge at 2.21 Å, 2 Eu at 2.87 and 2.95 Å and 1 K at 3.22 Å. S2 has 1 Ge at 2.18 Å, 1 Eu at 2.85 Å and 3 K (1 at 3.22, 1 at 3.36 and 1 at 3.68 Å). S3 and S4 have 1 Ge at 2.21 to 2.22 Å, 2 Eu at 2.88 to 2.98 Å and 2 K at 3.30 to 3.49 Å. The shortest Eu–Ge distance is 3.47 Å and K–Ge 3.83 Å.", "Formation energy: −1.306 eV per atom, from bcc K (space group Im-3m), distorted bcc Eu (space group Cmme, antiferromagnetic in r²SCAN+D4), Ge (space group Fd-3m) and orthorhombic S₈ (space group Fddd).", "A moment of about 6 μB marks Eu as trivalent, or nearly so. The real trivalent ion has no moment in its ground state, since its orbital moment, which is left out here, cancels its spin. r²SCAN+D4 also puts its one empty majority-spin 4f level at or just above the Fermi level, which closes any real gap or makes it far too narrow.", "Magnetism: undecided, since the lowest states are too close to rank with confidence. One has opposed spins and no net moment, and the results here are for another, which is ferromagnetic, with a net moment of 6.00 μB per formula unit (μ₀M = 0.386 T). The moments within atomic spheres, whose radii are about 0.4 of each atom's shortest bond and so grow with it, are Eu 6.35, S1 −0.08, S2 −0.06, S3 −0.08, S4 −0.08 μB.", "This is the lowest state found from ten collinear starts. On the structure relaxed from parallel spins, rougher runs with fewer k-points give the states these energies in meV per Eu, by the share of Eu–Eu pairs that are opposed: parallel, 0; none at 4.47 Å, none at 5.17 Å, none at 6.64 Å and all at 8.06 Å, +0.9; half at 4.47 Å, half at 5.17 Å, none at 6.64 Å and half at 8.06 Å, +3.9; half at 4.47 Å, half at 5.17 Å, all at 6.64 Å and half at 8.06 Å, +5.4; all at 4.47 Å, none at 5.17 Å, all at 6.64 Å and none at 8.06 Å, +7.9. With the full k-points, and relaxed only where that promised a gain, the best other state lies 0.9 meV per Eu higher. The list leaves out further states, from +5.5 up.", "Band gap (r²SCAN+D4): none, as the valence and conduction bands overlap, by at least 0.05 eV. The density of states at the Fermi level, averaged over about 0.1 eV, is 0.31 per eV per atom. Its spin polarisation is 96%, in favour of the majority spin. It is a half-metal: the minority spin has a gap of 3.18 eV, with the Fermi level 0.08 eV above the gap's lower edge. But r²SCAN puts europium's filled 4f states too high, which often closes a gap, and makes what is said of the two spins unreliable. The electrons here nearly fill whole bands, so the real crystal may well be a semiconductor."], "on_the_method": {"caveats": ["A moment of about 6 μB marks Eu as trivalent, or nearly so. The real trivalent ion has no moment in its ground state, since its orbital moment, which is left out here, cancels its spin. r²SCAN+D4 also puts its one empty majority-spin 4f level at or just above the Fermi level, which closes any real gap or makes it far too narrow.", "The density of states at the Fermi level, averaged over about 0.1 eV, is 0.31 per eV per atom. Its spin polarisation is 96%, in favour of the majority spin. It is a half-metal: the minority spin has a gap of 3.18 eV, with the Fermi level 0.08 eV above the gap's lower edge. But r²SCAN puts europium's filled 4f states too high, which often closes a gap, and makes what is said of the two spins unreliable."]}}, "run_times": {"this_calculation": ["r²SCAN+D4 single point (14 atoms, 24 k-points, spin-polarised): 92 s on 4 vCPUs (Intel Xeon).", "r²SCAN+D4 single point, 15 runs (spin-polarised): from 23 s (14 atoms, 96 k-points, light settings) to 3.3 min (28 atoms, 48 k-points, light settings) on 16 vCPUs, summing to 19 min.", "r²SCAN+D4 relaxation (14 atoms, 96 k-points, spin-polarised, 7 steps): 2.5 min on 16 vCPUs (AMD EPYC).", "r²SCAN+D4 single point with band energies, 2 runs (14 atoms, 240 k-points, spin-polarised): 87 s (bands at 35 k-points) and 2.2 min (bands at 192 k-points) on 16 vCPUs (AMD EPYC).", "Together these used 7.0 vCPU-hours."]}}